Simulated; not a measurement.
{"formula": "Al2GeO4F2", "space_group": "Pnma", "property": "point defect", "of": {"defect": "Cr on Al's site"}, "method": {"name": "DD-RSH-CAM supercell at one k-point, with the atoms held where r²SCAN left them after a search in PBEsol, and corrected for its size", "program": "VASP 6.6.1, with our DFT code for the band gap and the permittivities, and pydefect 0.10.1 for the correction", "known_error": "Only four levels of V to Ni in semiconductors were checked, which were 0.5 eV from measured ones on average and up to 1.2."}, "notes": ["Charges from +3 to −1 were calculated, in a supercell of 72 atoms whose images lie 9.5 Å apart. There, at one mean-value k-point, away from Γ, VASP relaxed 27 defect structures with PBEsol, and then, with r²SCAN, the best at each charge that the defect held. A relaxation stops, often at its first step in the second functional, once it is predicted to gain under 4 meV more in the first or 8 meV in the second, and that gain is counted. One that runs out of steps may have up to 50 meV left. The size correction (after Kumagai and Oba) uses a static permittivity of 6.6 to 7.0 by axis.", "VASP then ran DD-RSH-CAM on six of the defect's structures and on the perfect cell, with the atoms held. Those are the states that were stable in r²SCAN or might become so, with any other spin that lay lowest in PBEsol but that neither of the two could hold, and the hybrid hasn't tested any other charge. The valence-band top is the perfect cell's highest level, moved by r²SCAN's step from its k-point to the true top, and the gap of 9.1 eV is DD-RSH-CAM's by our DFT code. DD-RSH-CAM's share of exact exchange falls from 100% at short range to 36% at long range, which is the inverse of the crystal's electronic permittivity, and is half way between at 0.3 Å.", "Only the nearest neighbours are listed, so longer bonds may be left out.", "The remaining notes are on the crystal's structure and ground state.", "The gap in r²SCAN is typically 20 to 30% too narrow, by our tests."], "caution": "Some of these results are doubtful; see the notes after them.", "structure": {"cell": {"a": 8.988, "b": 8.529, "c": 4.758}, "sites": [["Al", "8d", 0.131, 0.082, 0.093], ["Ge", "4c", 0.4399, 0.25, 0.9003], ["O", "4c", 0.0345, 0.25, 0.2786], ["O", "4c", 0.2462, 0.25, 0.9563], ["O", "8d", 0.0088, 0.5838, 0.2063], ["F", "8d", 0.249, 0.5534, 0.8959]], "relaxed_in": "r²SCAN", "starting_structure": "a measured one from the Crystallography Open Database"}, "values": {"host_band_gap_eV": 9.13, "stable_charges": [3, 1, 0, -1], "transition_levels": [{"charges": "+3/+1", "above_valence_band_eV": 0.22, "below_conduction_band_eV": 8.91}, {"charges": "+1/0", "above_valence_band_eV": 1.87, "below_conduction_band_eV": 7.26}, {"charges": "0/-1", "above_valence_band_eV": 7.48, "below_conduction_band_eV": 1.65}]}, "ground_state": {"method": "r²SCAN", "program": "our DFT code", "energy_above_hull_meV_per_atom": 0, "magnetic_order": "none"}, "notes_on_the_results": {"notes": ["As the Fermi level rises through the gap, the defect's charge goes from +3 to +1, then 0, then −1. (+3/+1) lies 0.22 eV above the valence-band top and 8.91 eV below the conduction-band bottom. It takes more than one electron at once (negative U), and there the charge +2 lies 0.20 eV higher. (+1/0) lies 1.87 eV above the valence-band top and 7.26 eV below the conduction-band bottom. (0/−1) lies 7.48 eV above the valence-band top and 1.65 eV below the conduction-band bottom.", "Counting from the valence-band top, the study from r²SCAN's energies, in HSE06's gap of 6.5 eV, has (+2/+1) at 0.16 eV; (+1/0) at 1.64 eV; (0/−1) at 6.37 eV. That puts (+2/+1) 6.31 eV, (+1/0) 4.83 eV and (0/−1) 0.10 eV below HSE06's conduction-band bottom.", "At a charge of +3, with two unpaired electrons and 49% of the atoms' spin on one Cr, it has 4 O at 1.78 to 1.87 Å and 2 F at 1.87 Å, where Al had 2 F at 1.82 Å and 4 O at 1.87 to 1.90 Å. At a charge of +1, with two unpaired electrons and 95% of the atoms' spin on one Cr, it has 4 O at 1.83 to 1.92 Å and 2 F at 1.88 Å, where Al had 2 F at 1.82 Å and 4 O at 1.87 to 1.90 Å. At a charge of 0, with three unpaired electrons and 98% of the atoms' spin on one Cr, it has 2 F at 1.92 Å and 4 O at 1.95 Å, where Al had 2 F at 1.82 Å and 4 O at 1.87 to 1.90 Å. At a charge of −1, with four unpaired electrons and 97% of the atoms' spin on one Cr, it has 2 F at 1.98 to 2.08 Å and 4 O at 1.99 to 2.13 Å, where Al had 2 F at 1.82 Å and 4 O at 1.87 to 1.90 Å.", "At a charge of +3, DD-RSH-CAM leaves a force of 5.6 eV/Å, net of any in the perfect cell, on an atom, so that state might gain up to some tenths of an eV by relaxing.", "At a charge of +3 at least one starting structure didn't settle, or rearranged the whole cell, and is left out. Where Cr has a partly filled d or f shell, its levels are less sure, since its structures and spins come from semilocal functionals, and a hybrid too can misplace such a shell. That near the valence-band top, and at so high a charge, (+3/+1) may not lie in the gap at all, given the error of the correction for the cell's size.", "In the study in r²SCAN, the last hole at a charge of +3 is bound hardly more deeply, if at all, than one that traps itself in the perfect crystal, which gains 0.92 eV with its self-interaction avoided. So it may belong or pass to the host, and that charge may not be stable. In the study in r²SCAN, the last electron at a charge of −1 is bound hardly more deeply, if at all, than one that traps itself in the perfect crystal, which gains 0.31 eV with its self-interaction avoided. So it may belong or pass to the host, and that charge may not be stable. In our tests on nine oxides of Zn, Cd or main-group metals, DD-RSH-CAM's gap was always wider than the measured one, by 0.7 eV on average. So this gap may be too wide, and levels may lie nearer one edge or both than is given."]}, "run_times": {"this_property": ["Our DFT code, r²SCAN DFPT permittivity and Born charges with their ground state (36 atoms, 24 k-points, further k-points of its own for the field's response): 22 s on 16 vCPUs (AMD EPYC).", "Our DFT code, RPA@r²SCAN dielectric matrix at one q-point with its ground state (36 atoms, 2 k-points, 1,521 empty bands, 150 eV screening cutoff): 56 s on 16 vCPUs (AMD EPYC).", "Our DFT code, DD-RSH-CAM single point (36 atoms, 16 k-points): 56 s on 16 vCPUs (AMD EPYC).", "Our DFT code, r²SCAN single point (36 atoms, 24 k-points): 13 s on 4 vCPUs (AMD EPYC).", "Our DFT code, HSE06 single point (36 atoms, 16 k-points): 64 s on 16 vCPUs (AMD EPYC).", "Our DFT code, r²SCAN single point with band energies (36 atoms, 54 k-points, bands at 4 k-points): 11 s on 16 vCPUs (AMD EPYC).", "Our DFT code, r²SCAN DFPT Γ-point phonons, permittivity and Born charges with their ground state (36 atoms, 24 k-points, further k-points of its own for the field's response): 81 s on 16 vCPUs (AMD EPYC).", "pydefect, finite-size charge corrections, 32 runs: 2 to 3 s each on 4 vCPUs (AMD EPYC), summing to 65 s.", "Its runs, timed or not, include those on the perfect crystal, and the semilocal search for the defect's structures."]}}